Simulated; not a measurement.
{"material": "amorphous Zr₃₆Al₂₆Nb₂₃Y₁₅ oxide", "nominal_atomic_percent": {"Al": 8.93, "Nb": 7.9, "O": 65.64, "Y": 5.15, "Zr": 12.37}, "how_its_cells_were_made": "The learned potential PET-MAD-S 1.6 cooled 6 melts of about 100 atoms (starting temperature 3800 to 4400 K) at 84 to 97 K/ps, with its pressure corrected to DFT's, to 45% of their starting temperature, and then to 300 K in a few ps. VASP, in r²SCAN+rVV10 without spin, then relaxed each glass's atoms and volume at 0 K. Springs kept the hot anions from pairing. So fast a quench leaves more disorder than a real glass has, and the composition may really crystallise or unmix.", "cells": 6, "density": {"method": "The volume that VASP's r²SCAN+rVV10 gave after the learned potential's quench.", "known_error": "It was 4% from the measured density (root mean square) in 45 oxide glasses and dense films.", "g_per_cm3": 4.85}, "thermal_conductivity": {"method": "Calculated by the harmonic theory of Allen and Feldman, in r²SCAN+rVV10 without spin, by our plane-wave PAW DFT code. That relaxed each cell's atoms again at its volume, to 0.003 eV/Å, and found its force constants by perturbation theory, at 500 eV and Γ. They were interpolated to 4×4×4 wavevectors, with the long-ranged forces of the Born charges. A mode's diffusivity sums its couplings to the others by the heat flux, and we gave that sum's delta function a Gaussian's standard deviation of 1.2 meV, which is four spacings of the lower half of the modes. The modes have Bose–Einstein statistics, and the structure is frozen at every temperature. Anharmonicity, the long free paths of sound waves, any electrons' heat and a film's interfaces are left out.", "known_error": "It usually reads low, and it failed its check on films. For about 55 bulk oxide glasses at room temperature, it gave a median 0.8 of the measured value, and 0.65 to 1.1 for eight in ten. About a quarter of those were measured as diffusivities, which we multiplied by our own heat capacities. For 19 oxide and nitride films the median was 0.8 too, but that range was 0.5 to 1.6, and it predicted the changes between one laboratory's films no better than assuming none. In–Zn and In–Ga–Zn oxides read 0.45 to 0.75, and no oxide of Hf or Zr could be checked. Other temperatures are nearly unchecked, and the cold values can be much lower still, as Si₃N₄'s was at 100 K.", "numerical_tests": "In tests on three to fourteen oxide cells each, other k-points, a higher cutoff or HSE06 moved the value at 300 K by under 2%. Twice the atoms moved Al₂O₃'s by 2%, and SiO₂'s by −1 ± 8%. VASP's force constants, with our own sum, agreed within 3% in two cells.", "cautions": ["Some of these results are doubtful; see the notes after them."], "at_300_k_w_per_m_k": 0.994, "its_standard_error_over_the_cells": 0.02, "by_cell_at_300_k_w_per_m_k": {"1": 0.98, "2": 0.952, "3": 1.02, "4": 1.01, "5": 0.922, "6": 1.08}, "thermal_diffusivity_at_300_k_mm2_per_s": 0.406, "by_temperature_w_per_m_k": {"100 K": 0.462, "150 K": 0.663, "200 K": 0.811, "250 K": 0.917, "300 K": 0.994, "400 K": 1.09, "500 K": 1.15, "600 K": 1.18}, "notes_on_the_results": {"cautions": ["In cell 6, some interpolated modes away from Γ are imaginary, and are left out."]}}, "minimum_thermal_conductivity": {"method": "Cahill and Pohl's formula, for comparison, with the speeds of sound from Voigt's averages of VASP's r²SCAN+rVV10 elastic constants. For those a learned potential proposed how the ions follow a strain.", "known_error": "For about 75 oxides and nitrides, the value at 300 K was a median 1.0 times the measured one, and 0.7 to 1.6 for eight in ten. Such cells' Young's moduli average about a fifth under the measured ones, so the speeds are probably a tenth low.", "longitudinal_and_transverse_speeds_km_per_s": [6.02, 3.08], "at_300_k_w_per_m_k": 1.1, "at_high_temperature_w_per_m_k": 1.3}, "thermodynamics": {"method": "Our harmonic sums over the same r²SCAN+rVV10 modes of our DFT code, at constant volume.", "known_error": "They weren't checked against measurements. They leave out anharmonicity, expansion, the glass transition and the configurational entropy.", "heat_capacity_j_per_g_k": {"100 K": 0.188, "150 K": 0.299, "200 K": 0.388, "250 K": 0.455, "300 K": 0.505, "400 K": 0.57, "500 K": 0.608, "600 K": 0.63}, "vibrational_entropy_at_300_k_j_per_k_and_mole_of_atoms": 17.8, "zero_point_energy_mev_per_atom": 73.5}, "vibrations": {"method": "Our sums over the same harmonic r²SCAN+rVV10 modes and Allen–Feldman diffusivities of our DFT code, with the cells pooled. A participation ratio is 1 where all atoms share a mode's energy equally.", "known_error": "They weren't checked against measurements. In four cells of various glasses, VASP's wavenumbers agreed within about 5 cm⁻¹ (root mean square). So small a cell describes the lowest band poorly, and overstates a localised mode's participation ratio.", "columns": ["per cent of the modes", "their mean diffusivity in mm²/s", "per cent of the conductivity at 300 K", "their mean participation ratio at Γ", "per cent of the infrared intensity at Γ, by the Born charges of every cell"], "by_wavenumber_per_cm": {"0 to 50": [0.9, 1.353, 4.3, 0.21, 0.1], "50 to 100": [4.9, 0.663, 10.9, 0.27, 0.8], "100 to 150": [8.0, 0.518, 13.5, 0.31, 2.0], "150 to 200": [8.6, 0.46, 12.6, 0.38, 3.8], "200 to 250": [8.7, 0.434, 11.5, 0.44, 5.3], "250 to 300": [8.6, 0.387, 9.8, 0.45, 8.6], "300 to 350": [7.8, 0.334, 7.2, 0.45, 9.3], "350 to 400": [7.6, 0.324, 6.4, 0.43, 9.9], "400 to 450": [7.2, 0.317, 5.5, 0.41, 9.1], "450 to 500": [6.8, 0.301, 4.5, 0.36, 9.8], "500 to 550": [5.9, 0.291, 3.5, 0.34, 9.3], "550 to 600": [5.2, 0.302, 2.9, 0.31, 8.9], "600 to 650": [4.3, 0.311, 2.3, 0.3, 6.4], "650 to 700": [3.7, 0.303, 1.7, 0.29, 5.9], "700 to 750": [3.5, 0.273, 1.3, 0.25, 3.4], "750 to 800": [3.3, 0.282, 1.1, 0.22, 2.9], "800 to 850": [2.4, 0.25, 0.6, 0.17, 2.0], "850 to 900": [1.7, 0.145, 0.2, 0.1, 1.3], "900 to 950": [0.8, 0.085, 0.1, 0.04, 1.1], "950 to 1000": [0.1, 0.065, 0.0, 0.02, 0.1]}}, "dielectric_response": {"method": "Perturbation theory in r²SCAN+rVV10 by our DFT code, on a shifted 2×2×2 mesh, with the ions' part from the harmonic modes at Γ. One soft mode can dominate that part in a cell, so these are medians over every cell.", "known_error": "These weren't themselves checked against measurements. In 356 oxide cells both constants were a median 2% above those of a method in VASP, whose static constant erred by about 25% against measured oxides. That one was 1.6 to 1.8 times too high for five of nine films with much La or Zr, and only 0.4 to 0.6 of the four highest measured constants, those of Nb₂O₅, SrTa₂O₆, LaLuO₃ and a bismuth borate.", "electronic_dielectric_constant": 4.21, "static_dielectric_constant": 19.2, "mean_born_charges_e": {"Al": 3.07, "Nb": 5.6, "O": -2.36, "Y": 4.02, "Zr": 5.07}}, "run_times": ["r²SCAN+rVV10 relaxation, perturbation theory with a field and Allen–Feldman sums in our DFT code, 6 runs (98 to 102 atoms): 385 to 580 s each on 16 vCPUs (AMD EPYC, Intel Xeon)."]}